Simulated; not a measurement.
{"formula": "KScH2As2O8", "space_group": "C2/c", "property": "orbital make-up of the electronic states", "method": {"name": "r²SCAN, with Löwdin's projections of the states", "program": "our DFT code", "known_error": "In our tests on 61 crystals, our DFT code and VASP agreed within 0.05 eV on a centre and 1 point on a share nine times in ten, but another choice of orbitals often changes a share by 10 to 60% of itself, and typically moves a centre by 0.1 eV, or by 0.3 for an early metal's d and 0.7 for a metal's p."}, "notes": ["Our DFT code projects the states on free atoms' orbitals, made orthogonal by Löwdin's method, and our own script averages over energy, so counts and shares are approximate.", "A shell's centre is the mean energy of the middle 80% of its filled states, over all its element's atoms, and its marks are the means around their 10% and 90% points. Its count includes its share of the bonds, so a formally empty shell has one too.", "What a shell has below the lowest energy that is counted, as in the 2s bands of N, O and F, is left out, so its count can be short.", "Energies are from the valence-band top, and states are counted down to −12 eV, or −17 for K 3p and As 4s. A shell may have gaps between its marks, so its centre is a mean and needn't be a level. Weight in a distant band can pull a mark far out, and the centre too.", "The shares of the highest filled and the lowest empty state are means over any states that are degenerate with them. Those within 0.3 eV can differ, since a flatter band nearby can outweigh that state.", "The d shell of Sc is wide enough to take in part of the neighbours' states, so its weight in the filled states can be too high.", "The remaining notes are on the crystal's structure and ground state.", "The gap in r²SCAN is typically 20 to 30% too narrow, by our tests."], "caution": "Some of these results are doubtful; see the notes after them.", "structure": {"cell": {"a": 8.42, "b": 10.579, "c": 9.198, "beta": 109.72}, "sites": [["K", "4c", 0.25, 0.25, 0], ["Sc", "4e", 0, 0.1406, 0.25], ["H", "8f", 0.1837, 0.4857, 0.5444], ["As", "8f", 0.2235, 0.0968, 0.6393], ["O", "8f", 0.0523, 0.1363, 0.4899], ["O", "8f", 0.1389, 0.4867, 0.4297], ["O", "8f", 0.1824, 0.0031, 0.7696], ["O", "8f", 0.1832, 0.2742, 0.2656]], "relaxed_in": "r²SCAN", "starting_structure": "a measured one from the Crystallography Open Database"}, "values": {"filled_shells": {"K 3p": {"electrons_per_atom": 6.0, "centre_eV": -10.82, "lower_mark_eV": -10.9, "upper_mark_eV": -10.7}, "Sc 3d": {"electrons_per_atom": 1.1, "centre_eV": -2.54, "lower_mark_eV": -5.7, "upper_mark_eV": -0.8}, "H 1s": {"electrons_per_atom": 0.3, "centre_eV": -6.44, "lower_mark_eV": -8.5, "upper_mark_eV": -3.6}, "As 4s": {"electrons_per_atom": 0.5, "centre_eV": -8.3, "lower_mark_eV": -8.6, "upper_mark_eV": -6.7}, "As 4p": {"electrons_per_atom": 1.2, "centre_eV": -4.35, "lower_mark_eV": -6.1, "upper_mark_eV": -2.5}, "O 2p": {"electrons_per_atom": 5.0, "centre_eV": -2.08, "lower_mark_eV": -5.8, "upper_mark_eV": -0.3}}, "shares_within_0.3_eV_of_the_valence_band_top_percent": {"O 2p": 97, "Sc 3d": 1, "the rest": 1}, "shares_within_0.3_eV_of_the_conduction_band_bottom_percent": {"As 4s": 17, "O 2p": 17, "Sc 3d": 7, "H 1s": 4, "As 4p": 1, "the rest": 54}, "shares_of_the_highest_filled_state_percent": {"O 2p": 97, "Sc 3d": 1, "the rest": 1}, "shares_of_the_lowest_empty_state_percent": {"As 4s": 15, "O 2p": 15, "H 1s": 4, "Sc 3d": 3, "the rest": 62}}, "ground_state": {"method": "r²SCAN", "program": "our DFT code", "energy_above_hull_meV_per_atom": 0, "magnetic_order": "none"}, "notes_on_the_results": {"notes": ["The highest energy at which K 3p holds most of the states is −10.71 eV, and the next band begins 1.85 eV above that.", "The rest of the states lies in shells that aren't named, such as most elements' outer s, or in no orbital, as between the atoms. At the conduction-band bottom it is so large that the named shells are a poor description. Most metals' empty p shells aren't projected on, so their neighbours' counts and shares take in part of that weight."]}, "run_times": {"this_property": ["Our DFT code, r²SCAN single point with density of states (28 atoms, 48 k-points, 567-point k-mesh for the density of states): 47 s on 16 vCPUs (AMD EPYC)."]}}